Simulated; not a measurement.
{"formula": "Sr2GaSbO6", "space_group": "P2_1/c", "property": "orbital make-up of the electronic states", "method": {"name": "r²SCAN, with Löwdin's projections of the states", "program": "our DFT code", "known_error": "In our tests on 61 crystals, our DFT code and VASP agreed within 0.05 eV on a centre and 1 point on a share nine times in ten, but another choice of orbitals often changes a share by 10 to 60% of itself, and typically moves a centre by 0.1 eV, or by 0.3 for an early metal's d and 0.7 for a metal's p."}, "notes": ["Our DFT code projects the states on free atoms' orbitals, made orthogonal by Löwdin's method, and our own script averages over energy, so counts and shares are approximate.", "A shell's centre is the mean energy of the middle 80% of its filled states, over all its element's atoms, and its marks are the means around their 10% and 90% points. Its count includes its share of the bonds, so a formally empty shell has one too.", "What a shell has below the lowest energy that is counted, as in the 2s bands of N, O and F, is left out, so its count can be short.", "Energies are from the valence-band top, and states are counted down to −12 eV, or −17 for Ga 4s and Sb 5s. A shell may have gaps between its marks, so its centre is a mean and needn't be a level. Weight in a distant band can pull a mark far out, and the centre too.", "The shares of the highest filled and the lowest empty state are means over any states that are degenerate with them. Those within 0.3 eV can differ, since a flatter band nearby can outweigh that state.", "The rest of the states lies in shells that aren't named, such as most elements' outer s, or in no orbital, as between the atoms. Most metals' empty p shells aren't projected on, so their neighbours' counts and shares take in part of that weight.", "The empty d shell of Sr is projected on for the shares, and not for the counts.", "The d shell of Sr is wide enough to take in part of the neighbours' states, so its weight in the filled states can be too high.", "These states are calculated without spin–orbit coupling, which would split Sb 5p.", "The remaining notes are on the crystal's structure and ground state.", "The gap in r²SCAN is typically 20 to 30% too narrow, by our tests."], "values": {"filled_shells": {"Ga 4s": {"electrons_per_atom": 0.5, "centre_eV": -6.48, "lower_mark_eV": -8.8, "upper_mark_eV": -3.3}, "Ga 4p": {"electrons_per_atom": 0.8, "centre_eV": -4.02, "lower_mark_eV": -6.6, "upper_mark_eV": -2.0}, "Sb 5s": {"electrons_per_atom": 0.7, "centre_eV": -8.06, "lower_mark_eV": -10.0, "upper_mark_eV": -5.9}, "Sb 5p": {"electrons_per_atom": 1.1, "centre_eV": -4.61, "lower_mark_eV": -6.3, "upper_mark_eV": -2.4}, "O 2p": {"electrons_per_atom": 5.2, "centre_eV": -1.98, "lower_mark_eV": -5.2, "upper_mark_eV": -0.5}}, "shares_within_0.3_eV_of_the_valence_band_top_percent": {"O 2p": 96, "Sr 4d": 2, "the rest": 1}, "shares_within_0.3_eV_of_the_conduction_band_bottom_percent": {"Sb 5s": 29, "Ga 4s": 25, "O 2p": 19, "Sr 4d": 1, "Ga 4p": 1, "the rest": 25}, "shares_of_the_highest_filled_state_percent": {"O 2p": 98, "Sr 4d": 1, "the rest": 1}, "shares_of_the_lowest_empty_state_percent": {"Sb 5s": 29, "Ga 4s": 25, "O 2p": 18, "the rest": 27}}, "structure": {"cell": {"a": 5.594, "b": 5.562, "c": 9.635, "beta": 125.5}, "sites": [["Sr", "4e", 0.2478, 0.0054, 0.7497], ["Ga", "2a", 0, 0, 0], ["Sb", "2d", 0.5, 0, 0.5], ["O", "4e", 0.2175, 0.241, 0.4755], ["O", "4e", 0.235, 0.7415, 0.4755], ["O", "4e", 0.2971, 0.0016, 0.2501]], "relaxed_in": "r²SCAN", "starting_structure": "a calculated one from the Alexandria database"}, "ground_state": {"method": "r²SCAN", "program": "our DFT code", "energy_above_hull_meV_per_atom": 0, "magnetic_order": "none"}, "run_times": {"this_property": ["Our DFT code, r²SCAN single point with density of states, 2 runs (20 atoms, 100 k-points, 700-point k-mesh for the density of states): 41 s each on 16 vCPUs (AMD EPYC).", "Of these, the runs added for the analysis of the shells (methods run: r²SCAN) used 11 vCPU-minutes.", "Of these, the runs added for the analysis of the band edges (methods run: r²SCAN) used 11 vCPU-minutes.", "A calculation may also rest on runs that weren't added for it."]}}